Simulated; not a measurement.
{"formula": "K2LaCeO4", "space_group": "P2/m", "property": "band gap", "method": {"name": "HSE06, without phonons or spin–orbit coupling", "program": "dft", "known_error": "We have no test on such magnets, and in our tests on 44 magnetic insulators of 3d metals HSE06 missed the measured gap by 0.7 eV on average."}, "notes": ["Whether the gap is direct is judged in the zone of the magnetic cell, which is twice as large as the crystal's primitive cell and folds its bands.", "The remaining notes are on the crystal's structure and ground state.", "r²SCAN+U can choose the wrong magnetic order, or give one to a crystal that really has none."], "values": {"band_gap_eV": 2.79, "gap_type": "direct", "least_direct_gap_eV": 2.79, "sizes_of_the_largest_moments_within_atomic_spheres_μB": {"Ce": 0.93}}, "structure": {"cell": {"a": 6.388, "b": 3.689, "c": 6.57, "beta": 108.93}, "sites": [["K", "1a", 0, 0, 0], ["K", "1e", 0.5, 0.5, 0], ["La", "1f", 0, 0.5, 0.5], ["Ce", "1g", 0.5, 0, 0.5], ["O", "2m", 0.2341, 0, 0.6927], ["O", "2n", 0.2719, 0.5, 0.3073]], "relaxed_in": "r²SCAN+U (U = 1 eV on Ce)", "starting_structure": "a calculated one from the Alexandria database"}, "ground_state": {"method": "r²SCAN+U", "program": "dft", "energy_above_hull_meV_per_atom": 0, "band_gap_eV": 1.35, "magnetic_order": "antiferromagnetic"}, "run_times": {"this_property": ["HSE06 single point with band energies (16 atoms, 30 k-points, bands at 4 k-points, spin-polarised): 5.5 min on 16 vCPUs (Intel Xeon)."]}}